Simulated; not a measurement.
{"formula": "NaHgPO4", "space_group": "Cmcm", "property": "lattice thermal conductivity", "of": {"temperature_K": 300}, "method": {"name": "the phonons' Boltzmann equation with three-phonon, four-phonon and isotope scattering, and wave-like tunnelling between branches, on forces from r²SCAN", "program": "The DFT code, and phono3py 4.13, with our own scripts for the force constants, the four-phonon rates and the isotopes' scattering", "known_error": "In our test of r²SCAN near 300 K on 44 crystals that are bonded in three dimensions, it lay typically 13% above single crystals' measured values and 50% above polycrystals', and one in ten was off by a factor of 2. Our first tests had four-phonon rates from the quartic constants alone. With this record's method, on r²SCAN's or r²SCAN+rVV10's forces from the DFT code, 68 crystals' conductivities near 300 K lay a median of 12% above their measured values, and missed them by a factor of 1.3 on average. Most of those have no molecular ion."}, "notes": ["The crystal is taken as perfectly ordered, and any mixing of its elements on one kind of site, as in a solid solution, would usually lower the conductivity, and greatly if their masses differ widely.", "The conductivity is a mean over directions, for the perfect lattice as it is at 0 K, whether or not that survives to this temperature.", "The force constants were fitted to the forces in 100 randomly displaced supercells, with Born charges found by perturbation theory with r²SCAN.", "The strongest bonds set the cubic forces' share, which says little of a loosely held atom.", "The carriers' medians are weighted by the heat that each mode carries, and that of the free path needn't be the product of the other two. These medians follow whichever modes still carry the heat, so more scattering can raise them.", "The carriers' speed along a direction is only its part that way, and the figures that name no direction are of the mean.", "Branches are counted from the lowest at each wavevector.", "The phonons' mesh has 630 wavevectors, and a listed mode's share of the heat is that of all its equivalent wavevectors together. The modes nearest Γ also stand for the longer waves that the mesh misses, so their shares, and those of the lowest frequencies, depend on the mesh. The four-phonon rates are sampled at random, so the lifetime and share of a mode that is scattered mostly that way can be far off.", "Tunnelling between branches is in the conductivity, and is left out of the shares of the heat and of the medians.", "An element's sites are numbered in the order in which the structure lists them.", "Wavevectors q are in the reciprocal axes of the conventional cell. After ≡ comes the shortest equivalent one.", "The values leave out spin–orbit coupling.", "The remaining notes are on the crystal's structure and ground state.", "The gap in r²SCAN is typically 20 to 30% too narrow, by our tests."], "structure": {"cell": {"a": 5.858, "b": 9.394, "c": 6.464}, "sites": [["Na", "4a", 0, 0, 0], ["Hg", "4c", 0, 0.3059, 0.25], ["P", "4c", 0, 0.6391, 0.25], ["O", "8f", 0, 0.254, 0.5645], ["O", "8g", 0.2151, 0.5468, 0.25]], "relaxed_in": "r²SCAN", "starting_structure": "a calculated one from the Materials Project"}, "values": {"conductivity_W_per_m_K": 3.6, "conductivity_by_axis_W_per_m_K": {"a": 1.8, "b": 1.3, "c": 7.7}, "isotopically_pure_conductivity_W_per_m_K": 3.6, "conductivity_in_100_nm_grains_W_per_m_K": 3.0, "conductivity_by_axis_within_one_100_nm_grain_W_per_m_K": {"a": 1.6, "b": 1.1, "c": 6.5}, "frequency_below_which_heat_is_carried_in_100_nm_grains_cm-1": {"50%": 66, "90%": 237}, "percent_of_heat_by_the_lowest_three_branches_in_100_nm_grains": 23, "lattice_thermal_diffusivity_mm2_per_s": 1.5, "isochoric_heat_capacity_MJ_per_m3_K": 2.36, "heat_carriers": {"median_free_path_nm": 12, "median_speed_km_per_s": 3.3, "median_lifetime_ps": 4.0, "percent_of_heat_capacity_that_carries_half_the_heat": 2.4}, "heat_carriers_along_the_best_direction": {"median_speed_km_per_s": 3.7, "median_lifetime_ps": 4.0, "percent_of_heat_capacity_that_carries_half_the_heat": 1.6}, "heat_carriers_along_the_worst_direction": {"median_speed_km_per_s": 1.3, "median_lifetime_ps": 6.5, "percent_of_heat_capacity_that_carries_half_the_heat": 0.57}, "frequency_below_which_heat_is_carried_cm-1": {"50%": 61, "90%": 192}, "percent_of_heat_by_frequency_cm-1": {"0 to 50": 17, "50 to 100": 55, "100 to 150": 13, "150 to 200": 5, "200 to 250": 1, "250 to 300": 0, "300 to 350": 0, "350 to 400": 4, "over 400": 3}, "percent_of_heat_by_branch": {"1": 7, "2": 8, "3": 11, "4": 25, "5": 13, "6": 10, "7 to 42": 26}, "modes_that_carry_the_most_heat": [{"branch": 4, "at": "q = (0, 0, 1/7)", "equivalent_wavevectors": 2, "frequency_cm-1": 51, "speed_km_per_s": 6.7, "lifetime_ps": 20, "percent_of_heat": 4.0}, {"branch": 4, "at": "q = (1/9, 1/5, 1/7)", "equivalent_wavevectors": 8, "frequency_cm-1": 57, "speed_km_per_s": 5.6, "lifetime_ps": 8.2, "percent_of_heat": 3.2}, {"branch": 4, "at": "q = (1/9, 0, 1/7)", "equivalent_wavevectors": 4, "frequency_cm-1": 53, "speed_km_per_s": 6.1, "lifetime_ps": 11, "percent_of_heat": 2.9}, {"branch": 4, "at": "q = (0, 1/5, 1/7)", "equivalent_wavevectors": 4, "frequency_cm-1": 55, "speed_km_per_s": 6.1, "lifetime_ps": 10, "percent_of_heat": 2.8}, {"branch": 3, "at": "q = (1/9, 0, 0)", "equivalent_wavevectors": 2, "frequency_cm-1": 26, "speed_km_per_s": 3.7, "lifetime_ps": 28, "percent_of_heat": 1.3}, {"branch": 4, "at": "q = (4/9, 2/5, 1/7)", "equivalent_wavevectors": 8, "frequency_cm-1": 60, "speed_km_per_s": 4.6, "lifetime_ps": 4.7, "percent_of_heat": 1.0}, {"branch": 4, "at": "q = (4/9, 3/5, 1/7)", "equivalent_wavevectors": 8, "frequency_cm-1": 59, "speed_km_per_s": 4.3, "lifetime_ps": 4.8, "percent_of_heat": 0.9}, {"branch": 4, "at": "q = (1/3, 3/5, 1/7)", "equivalent_wavevectors": 8, "frequency_cm-1": 57, "speed_km_per_s": 4.3, "lifetime_ps": 4.6, "percent_of_heat": 0.8}], "heat_capacity_weighted_anharmonic_linewidth_percent_of_frequency": 3.2, "cubic_forces_at_classical_thermal_displacements_percent_of_harmonic": 15, "four_phonon_percent_of_heat_carrying_phonons_scattering": 15, "tunnelling_percent_of_conductivity": 9}, "ground_state": {"method": "r²SCAN", "program": "dft", "energy_above_hull_meV_per_atom": 0, "magnetic_order": "none"}, "notes_on_the_results": {"notes": ["The isotopes' scattering is by Tamura's formula, with each atom's density of modes from our own sum over 23,809 wavevectors, in place of phono3py's widths.", "The four-phonon rates are our own sum of the golden rule. Beside the quartic constants, their amplitude has the cubic ones in second order, which cancel much of the quartic term where stiff bonds swing.", "Resonances, which the three-phonon rates already count, are subtracted from the four-phonon ones, and a rate that then falls below zero is set to zero.", "The conductivity would be 18% higher without four-phonon scattering, and unchanged in the relaxation-time approximation.", "Our own correction for the longest sound waves, which phono3py's mesh samples poorly, gives 8% of the conductivity.", "The grains' walls are taken to scatter every phonon. The conductivity in grains includes 0.31 W/(m K) of tunnelling, which was calculated again with the walls' scattering added to the modes' widths. The values by axis within one grain include tunnelling.", "Tunnelling isn't calculated again for the mean values without four-phonon scattering and with one isotope of each element, but is held at 0.31 W/(m K).", "By the fitted force constants, the lowest optical mode at Γ is 42 cm⁻¹, moving the atoms mostly along c, with 83% of its kinetic energy on Hg and 13% on O (13% on O1); and the lowest mode of the waves that double the cell, at the zone-boundary point q = (1, 0, 0) ≡ (0, 1, 0), is 33 cm⁻¹, moving the atoms mostly along c, with 79% of its kinetic energy on Hg and 13% on O (12% on O1). Under 40 cm⁻¹ the fit can be off by tens of cm⁻¹, and can hide a weak instability. A mode can be low because its atoms are heavy, so these shares needn't show which atom is held most loosely.", "A separate calculation of its harmonic spectrum, by frozen waves, found no imaginary mode at its own wavevectors."]}, "run_times": {"this_property": ["Drawing of randomly displaced supercells: 2 s on 4 vCPUs (AMD EPYC).", "r²SCAN single point, 54 runs: from 14 s (42 atoms, 6 k-points) to 34 s (42 atoms, 12 k-points) on 4 vCPUs, summing to 21 min.", "r²SCAN single point, 50 runs: from 9 s (56 atoms, 2×2×2 k-mesh) to 16 s (70 atoms, 6 k-points) on 16 vCPUs (AMD EPYC), summing to 11 min.", "r²SCAN DFPT permittivity and Born charges with their ground state (14 atoms, 96 k-points, further k-points of its own for the field's response): 15 s on 16 vCPUs (AMD EPYC).", "phono3py and our own script, phonon Boltzmann transport with three-phonon scattering and randomly sampled four-phonon processes, after a fit of force constants to given forces (14 atoms, 630 three-phonon q-points): 12 min on 16 vCPUs (Intel Xeon).", "Together these used 7.5 vCPU-hours."]}}